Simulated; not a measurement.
{"series": "Gases splitting across Si–CH₃ in porous organosilicate glass (SiCOH) with two methyl groups to three Si", "what_changes": "the gas", "about": "These values are gathered from the members' own records, and the series may have further members that aren't given here. A pair of members is compared in the methods that have both. The methods disagree on it if two put it in opposite orders, each by more than any stated margin, and it's otherwise too close to tell if one is within that margin. Signs are counted likewise. A percentage is null where the mean size is within the margin. Agreement between methods doesn't show that they're right.", "quantities": [{"quantity": "the lowest top over the free gas, in eV", "methods_and_checks": ["Plane-wave PAW DFT in VASP 6.6.1, at Γ, in periodic amorphous cells with no surface, which a learned potential quenched or annealed and DFT relaxed. The learned potential PET-MAD searched the bonds, and r²SCAN+rVV10 repeated a few. The other methods are single points at its structures. A molecule H–Y splits across a bond M–X, to give M–Y and X–H. It reacts, with no second one to help it, and energies have no zero-point term. A top is a path's highest saddle, and its barrier counts from the lowest minimum found before it, inside the film. A lowest value is among the few bonds that DFT repeated, and a typical one is a mean over about three near the potential's median. Energies over the free gas include the strain of making room in a cell of fixed volume, which a surface would spare, and which can outweigh the bonds' own energies in a dense film or for a large molecule. At a metal, Y usually ends among several cations, of which M is only one and needn't be the nearest, so a film's different bonds can give much the same products. In a silicate X may have no second Si, so that the reaction there cuts no bridge between two Si. These reactions missed our thin check against measurements: the lowest energies of reaction were about 1.1 eV (530%) too low, the measured ones lay between our lowest and typical ones, and one of three orders was wrong. In small molecules all four functionals put such tops about 0.2 eV (15%) under CCSD(T)'s, so their agreement doesn't bound the error. A typical value is also unsure by about 0.2 eV (11 to 27%), from the choice of bonds. In films with a metal, a harder search moved values by up to 0.4 eV (about half their size), and a large molecule's typical ones by far more."], "members": [{"member": "H₂", "r²SCAN+rVV10": 2.9, "r²SCAN": 2.96, "rev-vdW-DF2": 2.87, "PBE0-D3(BJ)": 2.92}, {"member": "NH₃", "r²SCAN+rVV10": 1.93, "r²SCAN": 2.12, "rev-vdW-DF2": 1.89, "PBE0-D3(BJ)": 1.99}, {"member": "H₂O", "note": "With the gas taken from the path's start, the film relaxes to a form 0.13 eV over its first, so energies over the bare film may be too high by as much, and the barrier off by as much.", "r²SCAN+rVV10": 1.57, "r²SCAN": 1.7, "rev-vdW-DF2": 1.56, "PBE0-D3(BJ)": 1.71}, {"member": "CH₃OH", "r²SCAN+rVV10": 1.47, "r²SCAN": 1.72, "rev-vdW-DF2": 1.45, "PBE0-D3(BJ)": 1.59}, {"member": "HF", "r²SCAN+rVV10": 1.25, "r²SCAN": 1.37, "rev-vdW-DF2": 1.27, "PBE0-D3(BJ)": 1.46}, {"member": "H₂S", "r²SCAN+rVV10": 2.05, "r²SCAN": 2.3, "rev-vdW-DF2": 2.06, "PBE0-D3(BJ)": 2.1}, {"member": "HCl", "r²SCAN+rVV10": 1.42, "r²SCAN": 1.6, "rev-vdW-DF2": 1.43, "PBE0-D3(BJ)": 1.5}, {"member": "HBr", "r²SCAN+rVV10": 1.24, "r²SCAN": 1.45, "rev-vdW-DF2": 1.26, "PBE0-D3(BJ)": 1.28}], "agreement": {"margin": 0.1, "all methods": {"on_each_member's_sign": {"agree": 8, "disagree": 0}, "on_each_pair's_order": {"agree": 23, "disagree": 0, "too_close_to_tell": 5}}, "r²SCAN against r²SCAN+rVV10": {"on_each_member's_sign": {"agree": 8, "disagree": 0}, "on_each_pair's_order": {"agree": 24, "disagree": 0, "too_close_to_tell": 4}, "mean_difference": 0.174, "mean_absolute_difference_as_percent_of_the_mean_size": 10.1, "mean_absolute_difference_in_changes_between_members_as_percent_of_their_mean_size": 12.9}, "rev-vdW-DF2 against r²SCAN+rVV10": {"on_each_member's_sign": {"agree": 8, "disagree": 0}, "on_each_pair's_order": {"agree": 25, "disagree": 0, "too_close_to_tell": 3}, "mean_difference": -0.005, "mean_absolute_difference_as_percent_of_the_mean_size": 1.2, "mean_absolute_difference_in_changes_between_members_as_percent_of_their_mean_size": 4.5}, "PBE0-D3(BJ) against r²SCAN+rVV10": {"on_each_member's_sign": {"agree": 8, "disagree": 0}, "on_each_pair's_order": {"agree": 24, "disagree": 0, "too_close_to_tell": 4}, "mean_difference": 0.09, "mean_absolute_difference_as_percent_of_the_mean_size": 5.2, "mean_absolute_difference_in_changes_between_members_as_percent_of_their_mean_size": 11.9}}}, {"quantity": "the barrier at the bond with the lowest top, in eV", "methods_and_checks": ["Plane-wave PAW DFT in VASP 6.6.1, at Γ, in periodic amorphous cells with no surface, which a learned potential quenched or annealed and DFT relaxed. The learned potential PET-MAD searched the bonds, and r²SCAN+rVV10 repeated a few. The other methods are single points at its structures. A molecule H–Y splits across a bond M–X, to give M–Y and X–H. It reacts, with no second one to help it, and energies have no zero-point term. A top is a path's highest saddle, and its barrier counts from the lowest minimum found before it, inside the film. A lowest value is among the few bonds that DFT repeated, and a typical one is a mean over about three near the potential's median. Energies over the free gas include the strain of making room in a cell of fixed volume, which a surface would spare, and which can outweigh the bonds' own energies in a dense film or for a large molecule. At a metal, Y usually ends among several cations, of which M is only one and needn't be the nearest, so a film's different bonds can give much the same products. In a silicate X may have no second Si, so that the reaction there cuts no bridge between two Si. These reactions missed our thin check against measurements: the lowest energies of reaction were about 1.1 eV (530%) too low, the measured ones lay between our lowest and typical ones, and one of three orders was wrong. In small molecules all four functionals put such tops about 0.2 eV (15%) under CCSD(T)'s, so their agreement doesn't bound the error. A typical value is also unsure by about 0.2 eV (11 to 27%), from the choice of bonds. In films with a metal, a harder search moved values by up to 0.4 eV (about half their size), and a large molecule's typical ones by far more."], "members": [{"member": "H₂", "r²SCAN+rVV10": 2.96, "r²SCAN": 2.97, "rev-vdW-DF2": 2.95, "PBE0-D3(BJ)": 3.01}, {"member": "NH₃", "r²SCAN+rVV10": 2.32, "r²SCAN": 2.36, "rev-vdW-DF2": 2.25, "PBE0-D3(BJ)": 2.37}, {"member": "H₂O", "note": "With the gas taken from the path's start, the film relaxes to a form 0.13 eV over its first, so energies over the bare film may be too high by as much, and the barrier off by as much.", "r²SCAN+rVV10": 1.94, "r²SCAN": 1.95, "rev-vdW-DF2": 1.83, "PBE0-D3(BJ)": 2.0}, {"member": "CH₃OH", "r²SCAN+rVV10": 2.04, "r²SCAN": 2.07, "rev-vdW-DF2": 2.01, "PBE0-D3(BJ)": 2.16}, {"member": "HF", "r²SCAN+rVV10": 1.71, "r²SCAN": 1.76, "rev-vdW-DF2": 1.72, "PBE0-D3(BJ)": 1.88}, {"member": "H₂S", "r²SCAN+rVV10": 2.38, "r²SCAN": 2.45, "rev-vdW-DF2": 2.38, "PBE0-D3(BJ)": 2.47}, {"member": "HCl", "r²SCAN+rVV10": 1.84, "r²SCAN": 1.85, "rev-vdW-DF2": 1.86, "PBE0-D3(BJ)": 1.93}, {"member": "HBr", "r²SCAN+rVV10": 1.66, "r²SCAN": 1.67, "rev-vdW-DF2": 1.69, "PBE0-D3(BJ)": 1.73}], "agreement": {"margin": 0.1, "all methods": {"on_each_member's_sign": {"agree": 8, "disagree": 0}, "on_each_pair's_order": {"agree": 23, "disagree": 0, "too_close_to_tell": 5}}, "r²SCAN against r²SCAN+rVV10": {"on_each_member's_sign": {"agree": 8, "disagree": 0}, "on_each_pair's_order": {"agree": 23, "disagree": 0, "too_close_to_tell": 5}, "mean_difference": 0.0288, "mean_absolute_difference_as_percent_of_the_mean_size": 1.4, "mean_absolute_difference_in_changes_between_members_as_percent_of_their_mean_size": 5.2}, "rev-vdW-DF2 against r²SCAN+rVV10": {"on_each_member's_sign": {"agree": 8, "disagree": 0}, "on_each_pair's_order": {"agree": 24, "disagree": 0, "too_close_to_tell": 4}, "mean_difference": -0.02, "mean_absolute_difference_as_percent_of_the_mean_size": 1.7, "mean_absolute_difference_in_changes_between_members_as_percent_of_their_mean_size": 11.2}, "PBE0-D3(BJ) against r²SCAN+rVV10": {"on_each_member's_sign": {"agree": 8, "disagree": 0}, "on_each_pair's_order": {"agree": 23, "disagree": 0, "too_close_to_tell": 5}, "mean_difference": 0.0875, "mean_absolute_difference_as_percent_of_the_mean_size": 4.2, "mean_absolute_difference_in_changes_between_members_as_percent_of_their_mean_size": 9.3}}}, {"quantity": "the lowest energy of reaction, in eV", "methods_and_checks": ["Plane-wave PAW DFT in VASP 6.6.1, at Γ, in periodic amorphous cells with no surface, which a learned potential quenched or annealed and DFT relaxed. The learned potential PET-MAD searched the bonds, and r²SCAN+rVV10 repeated a few. The other methods are single points at its structures. A molecule H–Y splits across a bond M–X, to give M–Y and X–H. It reacts, with no second one to help it, and energies have no zero-point term. A top is a path's highest saddle, and its barrier counts from the lowest minimum found before it, inside the film. A lowest value is among the few bonds that DFT repeated, and a typical one is a mean over about three near the potential's median. Energies over the free gas include the strain of making room in a cell of fixed volume, which a surface would spare, and which can outweigh the bonds' own energies in a dense film or for a large molecule. At a metal, Y usually ends among several cations, of which M is only one and needn't be the nearest, so a film's different bonds can give much the same products. In a silicate X may have no second Si, so that the reaction there cuts no bridge between two Si. These reactions missed our thin check against measurements: the lowest energies of reaction were about 1.1 eV (530%) too low, the measured ones lay between our lowest and typical ones, and one of three orders was wrong. In small molecules all four functionals put such tops about 0.2 eV (15%) under CCSD(T)'s, so their agreement doesn't bound the error. A typical value is also unsure by about 0.2 eV (11 to 27%), from the choice of bonds. In films with a metal, a harder search moved values by up to 0.4 eV (about half their size), and a large molecule's typical ones by far more."], "members": [{"member": "H₂", "r²SCAN+rVV10": -0.07, "r²SCAN": -0.23, "rev-vdW-DF2": -0.11, "PBE0-D3(BJ)": -0.12}, {"member": "NH₃", "r²SCAN+rVV10": -0.78, "r²SCAN": -0.81, "rev-vdW-DF2": -0.72, "PBE0-D3(BJ)": -0.71}, {"member": "H₂O", "r²SCAN+rVV10": -1.29, "r²SCAN": -1.36, "rev-vdW-DF2": -1.17, "PBE0-D3(BJ)": -1.17}, {"member": "CH₃OH", "r²SCAN+rVV10": -1.3, "r²SCAN": -1.23, "rev-vdW-DF2": -1.18, "PBE0-D3(BJ)": -1.18}, {"member": "HF", "r²SCAN+rVV10": -1.7, "r²SCAN": -1.82, "rev-vdW-DF2": -1.57, "PBE0-D3(BJ)": -1.53}, {"member": "H₂S", "r²SCAN+rVV10": -0.74, "r²SCAN": -0.69, "rev-vdW-DF2": -0.68, "PBE0-D3(BJ)": -0.74}, {"member": "HCl", "r²SCAN+rVV10": -1.11, "r²SCAN": -1.12, "rev-vdW-DF2": -1.03, "PBE0-D3(BJ)": -1.05}, {"member": "HBr", "r²SCAN+rVV10": -1.05, "r²SCAN": -1.04, "rev-vdW-DF2": -0.99, "PBE0-D3(BJ)": -1.04}], "agreement": {"margin": 0.1, "all methods": {"on_each_member's_sign": {"agree": 7, "disagree": 0, "too_close_to_tell": 1}, "on_each_pair's_order": {"agree": 25, "disagree": 0, "too_close_to_tell": 3}}, "r²SCAN against r²SCAN+rVV10": {"on_each_member's_sign": {"agree": 7, "disagree": 0, "too_close_to_tell": 1}, "on_each_pair's_order": {"agree": 25, "disagree": 0, "too_close_to_tell": 3}, "mean_difference": -0.0325, "mean_absolute_difference_as_percent_of_the_mean_size": 6.5, "mean_absolute_difference_in_changes_between_members_as_percent_of_their_mean_size": 17.2}, "rev-vdW-DF2 against r²SCAN+rVV10": {"on_each_member's_sign": {"agree": 7, "disagree": 0, "too_close_to_tell": 1}, "on_each_pair's_order": {"agree": 25, "disagree": 0, "too_close_to_tell": 3}, "mean_difference": 0.0738, "mean_absolute_difference_as_percent_of_the_mean_size": 8.3, "mean_absolute_difference_in_changes_between_members_as_percent_of_their_mean_size": 10.7}, "PBE0-D3(BJ) against r²SCAN+rVV10": {"on_each_member's_sign": {"agree": 7, "disagree": 0, "too_close_to_tell": 1}, "on_each_pair's_order": {"agree": 25, "disagree": 0, "too_close_to_tell": 3}, "mean_difference": 0.0625, "mean_absolute_difference_as_percent_of_the_mean_size": 7.5, "mean_absolute_difference_in_changes_between_members_as_percent_of_their_mean_size": 15.7}}}, {"quantity": "a typical top over the free gas, in eV", "methods_and_checks": ["Plane-wave PAW DFT in VASP 6.6.1, at Γ, in periodic amorphous cells with no surface, which a learned potential quenched or annealed and DFT relaxed. The learned potential PET-MAD searched the bonds, and r²SCAN+rVV10 repeated a few. The other methods are single points at its structures. A molecule H–Y splits across a bond M–X, to give M–Y and X–H. It reacts, with no second one to help it, and energies have no zero-point term. A top is a path's highest saddle, and its barrier counts from the lowest minimum found before it, inside the film. A lowest value is among the few bonds that DFT repeated, and a typical one is a mean over about three near the potential's median. Energies over the free gas include the strain of making room in a cell of fixed volume, which a surface would spare, and which can outweigh the bonds' own energies in a dense film or for a large molecule. At a metal, Y usually ends among several cations, of which M is only one and needn't be the nearest, so a film's different bonds can give much the same products. In a silicate X may have no second Si, so that the reaction there cuts no bridge between two Si. These reactions missed our thin check against measurements: the lowest energies of reaction were about 1.1 eV (530%) too low, the measured ones lay between our lowest and typical ones, and one of three orders was wrong. In small molecules all four functionals put such tops about 0.2 eV (15%) under CCSD(T)'s, so their agreement doesn't bound the error. A typical value is also unsure by about 0.2 eV (11 to 27%), from the choice of bonds. In films with a metal, a harder search moved values by up to 0.4 eV (about half their size), and a large molecule's typical ones by far more."], "members": [{"member": "H₂", "note": "It's over 3 bonds.", "r²SCAN+rVV10": 2.96, "r²SCAN": 3.03, "rev-vdW-DF2": 2.95, "PBE0-D3(BJ)": 2.99}, {"member": "NH₃", "note": "It's over 3 bonds.", "r²SCAN+rVV10": 2.15, "r²SCAN": 2.32, "rev-vdW-DF2": 2.12, "PBE0-D3(BJ)": 2.23}, {"member": "H₂O", "note": "It's over 3 bonds.", "r²SCAN+rVV10": 1.82, "r²SCAN": 1.96, "rev-vdW-DF2": 1.82, "PBE0-D3(BJ)": 1.97}, {"member": "CH₃OH", "note": "It's over 3 bonds.", "r²SCAN+rVV10": 1.62, "r²SCAN": 1.87, "rev-vdW-DF2": 1.62, "PBE0-D3(BJ)": 1.77}, {"member": "HF", "note": "It's over 3 bonds.", "r²SCAN+rVV10": 1.41, "r²SCAN": 1.51, "rev-vdW-DF2": 1.45, "PBE0-D3(BJ)": 1.6}, {"member": "H₂S", "note": "It's over 3 bonds.", "r²SCAN+rVV10": 2.21, "r²SCAN": 2.43, "rev-vdW-DF2": 2.19, "PBE0-D3(BJ)": 2.26}, {"member": "HCl", "note": "It's over 3 bonds.", "r²SCAN+rVV10": 1.64, "r²SCAN": 1.83, "rev-vdW-DF2": 1.65, "PBE0-D3(BJ)": 1.73}, {"member": "HBr", "note": "It's over 3 bonds.", "r²SCAN+rVV10": 1.5, "r²SCAN": 1.74, "rev-vdW-DF2": 1.53, "PBE0-D3(BJ)": 1.57}], "agreement": {"margin": 0.1, "all methods": {"on_each_member's_sign": {"agree": 8, "disagree": 0}, "on_each_pair's_order": {"agree": 22, "disagree": 0, "too_close_to_tell": 6}}, "r²SCAN against r²SCAN+rVV10": {"on_each_member's_sign": {"agree": 8, "disagree": 0}, "on_each_pair's_order": {"agree": 23, "disagree": 0, "too_close_to_tell": 5}, "mean_difference": 0.173, "mean_absolute_difference_as_percent_of_the_mean_size": 9.0, "mean_absolute_difference_in_changes_between_members_as_percent_of_their_mean_size": 13.7}, "rev-vdW-DF2 against r²SCAN+rVV10": {"on_each_member's_sign": {"agree": 8, "disagree": 0}, "on_each_pair's_order": {"agree": 24, "disagree": 0, "too_close_to_tell": 4}, "mean_difference": 0.0025, "mean_absolute_difference_as_percent_of_the_mean_size": 0.9, "mean_absolute_difference_in_changes_between_members_as_percent_of_their_mean_size": 4.9}, "PBE0-D3(BJ) against r²SCAN+rVV10": {"on_each_member's_sign": {"agree": 8, "disagree": 0}, "on_each_pair's_order": {"agree": 25, "disagree": 0, "too_close_to_tell": 3}, "mean_difference": 0.101, "mean_absolute_difference_as_percent_of_the_mean_size": 5.3, "mean_absolute_difference_in_changes_between_members_as_percent_of_their_mean_size": 11.6}}}, {"quantity": "a typical barrier, in eV", "methods_and_checks": ["Plane-wave PAW DFT in VASP 6.6.1, at Γ, in periodic amorphous cells with no surface, which a learned potential quenched or annealed and DFT relaxed. The learned potential PET-MAD searched the bonds, and r²SCAN+rVV10 repeated a few. The other methods are single points at its structures. A molecule H–Y splits across a bond M–X, to give M–Y and X–H. It reacts, with no second one to help it, and energies have no zero-point term. A top is a path's highest saddle, and its barrier counts from the lowest minimum found before it, inside the film. A lowest value is among the few bonds that DFT repeated, and a typical one is a mean over about three near the potential's median. Energies over the free gas include the strain of making room in a cell of fixed volume, which a surface would spare, and which can outweigh the bonds' own energies in a dense film or for a large molecule. At a metal, Y usually ends among several cations, of which M is only one and needn't be the nearest, so a film's different bonds can give much the same products. In a silicate X may have no second Si, so that the reaction there cuts no bridge between two Si. These reactions missed our thin check against measurements: the lowest energies of reaction were about 1.1 eV (530%) too low, the measured ones lay between our lowest and typical ones, and one of three orders was wrong. In small molecules all four functionals put such tops about 0.2 eV (15%) under CCSD(T)'s, so their agreement doesn't bound the error. A typical value is also unsure by about 0.2 eV (11 to 27%), from the choice of bonds. In films with a metal, a harder search moved values by up to 0.4 eV (about half their size), and a large molecule's typical ones by far more."], "members": [{"member": "H₂", "note": "It's over 3 bonds.", "r²SCAN+rVV10": 3.03, "r²SCAN": 3.04, "rev-vdW-DF2": 3.03, "PBE0-D3(BJ)": 3.08}, {"member": "NH₃", "note": "It's over 3 bonds.", "r²SCAN+rVV10": 2.48, "r²SCAN": 2.51, "rev-vdW-DF2": 2.43, "PBE0-D3(BJ)": 2.56}, {"member": "H₂O", "note": "It's over 3 bonds.", "r²SCAN+rVV10": 2.22, "r²SCAN": 2.21, "rev-vdW-DF2": 2.14, "PBE0-D3(BJ)": 2.29}, {"member": "CH₃OH", "note": "It's over 3 bonds.", "r²SCAN+rVV10": 2.13, "r²SCAN": 2.15, "rev-vdW-DF2": 2.1, "PBE0-D3(BJ)": 2.26}, {"member": "HF", "note": "It's over 3 bonds.", "r²SCAN+rVV10": 1.83, "r²SCAN": 1.83, "rev-vdW-DF2": 1.81, "PBE0-D3(BJ)": 1.93}, {"member": "H₂S", "note": "It's over 3 bonds.", "r²SCAN+rVV10": 2.56, "r²SCAN": 2.59, "rev-vdW-DF2": 2.52, "PBE0-D3(BJ)": 2.64}, {"member": "HCl", "note": "It's over 3 bonds.", "r²SCAN+rVV10": 2.01, "r²SCAN": 2.03, "rev-vdW-DF2": 2.0, "PBE0-D3(BJ)": 2.09}, {"member": "HBr", "note": "It's over 3 bonds.", "r²SCAN+rVV10": 1.87, "r²SCAN": 1.94, "rev-vdW-DF2": 1.9, "PBE0-D3(BJ)": 1.96}], "agreement": {"margin": 0.1, "all methods": {"on_each_member's_sign": {"agree": 8, "disagree": 0}, "on_each_pair's_order": {"agree": 23, "disagree": 0, "too_close_to_tell": 5}}, "r²SCAN against r²SCAN+rVV10": {"on_each_member's_sign": {"agree": 8, "disagree": 0}, "on_each_pair's_order": {"agree": 24, "disagree": 0, "too_close_to_tell": 4}, "mean_difference": 0.0212, "mean_absolute_difference_as_percent_of_the_mean_size": 1.0, "mean_absolute_difference_in_changes_between_members_as_percent_of_their_mean_size": 5.8}, "rev-vdW-DF2 against r²SCAN+rVV10": {"on_each_member's_sign": {"agree": 8, "disagree": 0}, "on_each_pair's_order": {"agree": 23, "disagree": 0, "too_close_to_tell": 5}, "mean_difference": -0.025, "mean_absolute_difference_as_percent_of_the_mean_size": 1.4, "mean_absolute_difference_in_changes_between_members_as_percent_of_their_mean_size": 8.4}, "PBE0-D3(BJ) against r²SCAN+rVV10": {"on_each_member's_sign": {"agree": 8, "disagree": 0}, "on_each_pair's_order": {"agree": 25, "disagree": 0, "too_close_to_tell": 3}, "mean_difference": 0.085, "mean_absolute_difference_as_percent_of_the_mean_size": 3.8, "mean_absolute_difference_in_changes_between_members_as_percent_of_their_mean_size": 5.5}}}, {"quantity": "a typical energy of reaction, in eV", "methods_and_checks": ["Plane-wave PAW DFT in VASP 6.6.1, at Γ, in periodic amorphous cells with no surface, which a learned potential quenched or annealed and DFT relaxed. The learned potential PET-MAD searched the bonds, and r²SCAN+rVV10 repeated a few. The other methods are single points at its structures. A molecule H–Y splits across a bond M–X, to give M–Y and X–H. It reacts, with no second one to help it, and energies have no zero-point term. A top is a path's highest saddle, and its barrier counts from the lowest minimum found before it, inside the film. A lowest value is among the few bonds that DFT repeated, and a typical one is a mean over about three near the potential's median. Energies over the free gas include the strain of making room in a cell of fixed volume, which a surface would spare, and which can outweigh the bonds' own energies in a dense film or for a large molecule. At a metal, Y usually ends among several cations, of which M is only one and needn't be the nearest, so a film's different bonds can give much the same products. In a silicate X may have no second Si, so that the reaction there cuts no bridge between two Si. These reactions missed our thin check against measurements: the lowest energies of reaction were about 1.1 eV (530%) too low, the measured ones lay between our lowest and typical ones, and one of three orders was wrong. In small molecules all four functionals put such tops about 0.2 eV (15%) under CCSD(T)'s, so their agreement doesn't bound the error. A typical value is also unsure by about 0.2 eV (11 to 27%), from the choice of bonds. In films with a metal, a harder search moved values by up to 0.4 eV (about half their size), and a large molecule's typical ones by far more."], "members": [{"member": "H₂", "note": "It's over 3 bonds.", "r²SCAN+rVV10": -0.02, "r²SCAN": -0.13, "rev-vdW-DF2": 0.0, "PBE0-D3(BJ)": -0.04}, {"member": "NH₃", "note": "It's over 3 bonds.", "r²SCAN+rVV10": -0.68, "r²SCAN": -0.7, "rev-vdW-DF2": -0.61, "PBE0-D3(BJ)": -0.61}, {"member": "H₂O", "note": "It's over 3 bonds.", "r²SCAN+rVV10": -1.16, "r²SCAN": -1.21, "rev-vdW-DF2": -1.04, "PBE0-D3(BJ)": -1.03}, {"member": "CH₃OH", "note": "It's over 3 bonds.", "r²SCAN+rVV10": -1.23, "r²SCAN": -1.18, "rev-vdW-DF2": -1.13, "PBE0-D3(BJ)": -1.12}, {"member": "HF", "note": "It's over 3 bonds.", "r²SCAN+rVV10": -1.55, "r²SCAN": -1.63, "rev-vdW-DF2": -1.39, "PBE0-D3(BJ)": -1.4}, {"member": "H₂S", "note": "It's over 3 bonds.", "r²SCAN+rVV10": -0.64, "r²SCAN": -0.61, "rev-vdW-DF2": -0.6, "PBE0-D3(BJ)": -0.64}, {"member": "HCl", "note": "It's over 3 bonds.", "r²SCAN+rVV10": -1.02, "r²SCAN": -1.03, "rev-vdW-DF2": -0.94, "PBE0-D3(BJ)": -0.97}, {"member": "HBr", "note": "It's over 3 bonds.", "r²SCAN+rVV10": -0.99, "r²SCAN": -0.97, "rev-vdW-DF2": -0.92, "PBE0-D3(BJ)": -0.97}], "agreement": {"margin": 0.1, "all methods": {"on_each_member's_sign": {"agree": 7, "disagree": 0, "too_close_to_tell": 1}, "on_each_pair's_order": {"agree": 23, "disagree": 0, "too_close_to_tell": 5}}, "r²SCAN against r²SCAN+rVV10": {"on_each_member's_sign": {"agree": 7, "disagree": 0, "too_close_to_tell": 1}, "on_each_pair's_order": {"agree": 25, "disagree": 0, "too_close_to_tell": 3}, "mean_difference": -0.0212, "mean_absolute_difference_as_percent_of_the_mean_size": 5.1, "mean_absolute_difference_in_changes_between_members_as_percent_of_their_mean_size": 12.5}, "rev-vdW-DF2 against r²SCAN+rVV10": {"on_each_member's_sign": {"agree": 7, "disagree": 0, "too_close_to_tell": 1}, "on_each_pair's_order": {"agree": 24, "disagree": 0, "too_close_to_tell": 4}, "mean_difference": 0.0825, "mean_absolute_difference_as_percent_of_the_mean_size": 9.1, "mean_absolute_difference_in_changes_between_members_as_percent_of_their_mean_size": 9.8}, "PBE0-D3(BJ) against r²SCAN+rVV10": {"on_each_member's_sign": {"agree": 7, "disagree": 0, "too_close_to_tell": 1}, "on_each_pair's_order": {"agree": 23, "disagree": 0, "too_close_to_tell": 5}, "mean_difference": 0.0638, "mean_absolute_difference_as_percent_of_the_mean_size": 7.5, "mean_absolute_difference_in_changes_between_members_as_percent_of_their_mean_size": 14.1}}}]}